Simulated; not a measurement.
{"formula": "Pd3Si", "space_group": "Pnma", "property": "formation and cohesive energy", "units": {"formation energy": "eV per atom", "cohesive energy": "eV per atom"}, "notes": ["These energies are for 0 K, without zero-point motion, and without spin–orbit coupling unless their method names it.", "The starting structure is a calculated one from the Materials Project, with 16 atoms in the primitive cell.", "A method without structure_from relaxed the crystal itself. Its time sums all of its runs on this crystal, with any search of magnetic orders. A method with structure_from starts from that ground state, whose runs its time leaves out, and so does one with relaxed_again_from, which then relaxes the crystal by its own method. Runs on elements and free atoms, which many crystals share, are mostly left out too. Machines differ, so like runs' times can differ severalfold. K-points are counted before symmetry."], "calculated": {"learned potentials": [{"method": "MACE-MPA-0 (a learned potential that was trained on PBE), at its own relaxed structure and not DFT's", "program": "UPET 0.3.1; MACE 0.3.16; ASE 3.30", "values": {"formation energy": -0.606}, "vCPU_hours": 0.53, "longest_run": "The learned potentials MACE-MPA-0, PET-MAD, PET-OMat and PET-OMATPES, relaxation in each (43 atoms): 58 s on 4 vCPUs (AMD EPYC)", "time_is_shared_with": ["PET-MAD", "PET-OMATPES", "PET-OMat"]}, {"method": "PET-MAD (a learned potential that was trained on r²SCAN), at its own relaxed structure and not DFT's", "program": "UPET 0.3.1; MACE 0.3.16; ASE 3.30", "values": {"formation energy": -0.609}, "vCPU_hours": 0.53, "longest_run": "The learned potentials MACE-MPA-0, PET-MAD, PET-OMat and PET-OMATPES, relaxation in each (43 atoms): 58 s on 4 vCPUs (AMD EPYC)", "time_is_shared_with": ["PET-OMATPES", "PET-OMat", "MACE-MPA-0"]}, {"method": "PET-OMat (a learned potential that was trained on PBE), at its own relaxed structure and not DFT's", "program": "UPET 0.3.1; MACE 0.3.16; ASE 3.30", "values": {"formation energy": -0.599}, "vCPU_hours": 0.53, "longest_run": "The learned potentials MACE-MPA-0, PET-MAD, PET-OMat and PET-OMATPES, relaxation in each (43 atoms): 58 s on 4 vCPUs (AMD EPYC)", "time_is_shared_with": ["PET-MAD", "PET-OMATPES", "MACE-MPA-0"]}, {"method": "PET-OMATPES (a learned potential that was trained on r²SCAN), at its own relaxed structure and not DFT's", "program": "UPET 0.3.1; MACE 0.3.16; ASE 3.30", "values": {"formation energy": -0.595}, "vCPU_hours": 0.53, "longest_run": "The learned potentials MACE-MPA-0, PET-MAD, PET-OMat and PET-OMATPES, relaxation in each (43 atoms): 58 s on 4 vCPUs (AMD EPYC)", "time_is_shared_with": ["PET-MAD", "PET-OMat", "MACE-MPA-0"]}], "the local density approximation": [{"method": "LDA", "program": "our DFT code", "notes": ["Its PAW files were made for PBE, and in tests two programs' LDA formation energies typically differed by 0.01 eV per atom, and by 0.02 in oxides."], "values": {"formation energy": -0.654}, "vCPU_hours": 0.69, "longest_run": "Our DFT code, LDA single point with band energies (16 atoms, 200 k-points, bands at 572 k-points): 63 s on 16 vCPUs (Intel Xeon)"}], "GGAs": [{"method": "AM05", "program": "VASP 6.6.1", "values": {"formation energy": -0.672}}, {"method": "BLYP", "program": "our DFT code", "notes": ["Its formation energy is from fcc Pd (space group Fm-3m, ferromagnetic in BLYP, unlike the real metal) and Si (space group Fd-3m)."], "values": {"formation energy": -0.485}, "vCPU_hours": 0.56, "longest_run": "Our DFT code, BLYP relaxation (16 atoms, 180 k-points, 8 steps): 33 s on 16 vCPUs (Intel Xeon)"}, {"method": "PBE", "program": "VASP 6.6.1", "notes": ["Its formation energy is from fcc Pd (space group Fm-3m, ferromagnetic in PBE, unlike the real metal) and Si (space group Fd-3m)."], "values": {"formation energy": -0.607}}, {"method": "PBE", "program": "our DFT code", "values": {"formation energy": -0.607}, "vCPU_hours": 0.52, "longest_run": "Our DFT code, PBE single point with band energies (16 atoms, 200 k-points, bands at 558 k-points): 38 s on 16 vCPUs (AMD EPYC)"}, {"method": "PBEsol", "program": "our DFT code", "values": {"formation energy": -0.651}, "vCPU_hours": 0.49, "longest_run": "Our DFT code, PBEsol single point (16 atoms, 420 k-points): 35 s on 4 vCPUs (AMD EPYC)"}, {"method": "PBEsol", "program": "VASP 6.6.1", "values": {"formation energy": -0.654}, "notes_on_the_results": {"notes": ["Its formation energy is from fcc Pd (space group Fm-3m, ferromagnetic in PBEsol, unlike the real metal) and Si (space group Fd-3m)."]}}, {"method": "revPBE", "program": "our DFT code", "values": {"formation energy": -0.595}, "vCPU_hours": 0.7, "longest_run": "Our DFT code, revPBE single point with band energies (16 atoms, 200 k-points, bands at 558 k-points): 64 s on 16 vCPUs (Intel Xeon)", "notes_on_the_results": {"notes": ["Its formation energy is from fcc Pd (space group Fm-3m, ferromagnetic in revPBE, unlike the real metal) and Si (space group Fd-3m)."]}}, {"method": "RPBE", "program": "our DFT code", "notes": ["Its formation energy is from fcc Pd (space group Fm-3m, ferromagnetic in RPBE, unlike the real metal) and Si (space group Fd-3m)."], "values": {"formation energy": -0.59}, "vCPU_hours": 0.55, "longest_run": "Our DFT code, RPBE single point (16 atoms, 392 k-points): 33 s on 4 vCPUs (AMD EPYC)"}], "GGAs with dispersion forces": [{"method": "BEEF-vdW", "program": "VASP 6.6.1", "values": {"formation energy": -0.569}, "notes_on_the_results": {"notes": ["Its formation energy is from fcc Pd (space group Fm-3m, ferromagnetic in BEEF-vdW, unlike the real metal) and Si (space group Fd-3m)."]}}, {"method": "optB86b-vdW", "program": "VASP 6.6.1", "values": {"formation energy": -0.592}, "notes_on_the_results": {"notes": ["Its formation energy is from fcc Pd (space group Fm-3m, ferromagnetic in optB86b-vdW, unlike the real metal) and Si (space group Fd-3m)."]}}, {"method": "optB88-vdW", "program": "VASP 6.6.1", "values": {"formation energy": -0.545}, "notes_on_the_results": {"notes": ["Its formation energy is from fcc Pd (space group Fm-3m, ferromagnetic in optB88-vdW, unlike the real metal) and Si (space group Fd-3m)."]}}, {"method": "PBE+D3", "program": "our DFT code", "values": {"formation energy": -0.645}, "vCPU_hours": 0.72, "longest_run": "Our DFT code, PBE+D3 single point with band energies (16 atoms, 200 k-points, bands at 558 k-points): 83 s on 16 vCPUs (AMD EPYC)"}, {"method": "rev-vdW-DF2", "program": "VASP 6.6.1", "values": {"formation energy": -0.592}, "notes_on_the_results": {"notes": ["Its formation energy is from fcc Pd (space group Fm-3m, ferromagnetic in rev-vdW-DF2, unlike the real metal) and Si (space group Fd-3m)."]}}, {"method": "revPBE+D3", "program": "our DFT code", "values": {"formation energy": -0.674}, "vCPU_hours": 0.47, "longest_run": "Our DFT code, revPBE+D3 single point (16 atoms, 420 k-points): 33 s on 4 vCPUs (AMD EPYC)"}, {"method": "rVV10", "program": "VASP 6.6.1", "values": {"formation energy": -0.526}, "notes_on_the_results": {"notes": ["Its formation energy is from fcc Pd (space group Fm-3m, ferromagnetic in rVV10, unlike the real metal) and Si (space group Fd-3m)."]}}, {"method": "vdW-DF-cx", "program": "VASP 6.6.1", "values": {"formation energy": -0.616}}, {"method": "vdW-DF2", "program": "VASP 6.6.1", "values": {"formation energy": -0.408}, "notes_on_the_results": {"notes": ["Its formation energy is from fcc Pd (space group Fm-3m, ferromagnetic in vdW-DF2, unlike the real metal) and Si (space group Fd-3m)."]}}, {"method": "vdW-DF3-opt2", "program": "VASP 6.6.1", "values": {"formation energy": -0.595}, "notes_on_the_results": {"notes": ["Its formation energy is from fcc Pd (space group Fm-3m, ferromagnetic in vdW-DF3-opt2, unlike the real metal) and Si (space group Fd-3m)."]}}, {"method": "BEEF-vdW, with its ensemble's spread", "program": "VASP 6.6.1", "relaxed_again_from": "r²SCAN", "uncertainty_of_the_calculation": {"formation energy": 0.11}, "values": {"formation energy": -0.569}}], "meta-GGAs": [{"method": "LAK", "program": "VASP 6.6.1", "notes": ["Its formation energy is from fcc Pd (space group Fm-3m, ferromagnetic in LAK, unlike the real metal) and Si (space group Fd-3m)."], "values": {"formation energy": -0.528}}, {"method": "MS2", "program": "VASP 6.6.1", "values": {"formation energy": -0.557}, "notes_on_the_results": {"notes": ["Its formation energy is from fcc Pd (space group Fm-3m, ferromagnetic in MS2, unlike the real metal) and Si (space group Fd-3m)."]}}, {"method": "OFR2", "program": "VASP 6.6.1", "notes": ["In our tests this functional took one or more elements, which it isn't run on, to energies that seem too low by over 0.1 eV per atom. A compound could do the same."], "values": {"formation energy": -0.591}, "notes_on_the_results": {"notes": ["Its formation energy is from fcc Pd (space group Fm-3m, ferromagnetic in OFR2, unlike the real metal) and Si (space group Fd-3m)."]}}, {"method": "revTPSS", "program": "VASP 6.6.1", "notes": ["In our tests this functional took one or more elements, which it isn't run on, to energies that seem too low by over 0.1 eV per atom. A compound could do the same."], "values": {"formation energy": -0.649}, "notes_on_the_results": {"notes": ["Its formation energy is from fcc Pd (space group Fm-3m, ferromagnetic in revTPSS, unlike the real metal) and Si (space group Fd-3m)."]}}, {"method": "r²SCAN", "program": "our DFT code", "values": {"formation energy": -0.608, "cohesive energy": 4.85}, "vCPU_hours": 0.42, "longest_run": "Our DFT code, r²SCAN single point (16 atoms, 54 k-points, spin-polarised): 21 s on 4 vCPUs (AMD EPYC)", "notes_on_the_results": {"notes": ["Its formation energy is from fcc Pd (space group Fm-3m, ferromagnetic in r²SCAN, unlike the real metal; the moments lower it by about 10 meV per atom) and Si (space group Fd-3m)."]}}, {"method": "r²SCAN", "program": "VASP 6.6.1", "values": {"formation energy": -0.605, "cohesive energy": 4.84}, "notes_on_the_results": {"notes": ["Its formation energy is from fcc Pd (space group Fm-3m, ferromagnetic in r²SCAN, unlike the real metal; the moments lower it by about 10 meV per atom) and Si (space group Fd-3m)."]}}, {"method": "r²SCAN", "program": "ABINIT 10.8.3", "values": {"formation energy": -0.599}, "notes_on_the_results": {"notes": ["Its formation energy is from fcc Pd (space group Fm-3m, ferromagnetic in r²SCAN, unlike the real metal; the moments lower it by about 10 meV per atom) and Si (space group Fd-3m)."]}}, {"method": "r²SCAN+D3", "program": "our DFT code", "values": {"formation energy": -0.627}, "vCPU_hours": 0.56, "longest_run": "Our DFT code, r²SCAN+D3 single point (16 atoms, 54 k-points, spin-polarised): 35 s on 4 vCPUs (AMD EPYC)", "notes_on_the_results": {"notes": ["Its formation energy is from fcc Pd (space group Fm-3m, ferromagnetic in r²SCAN+D3, unlike the real metal; the moments lower it by about 10 meV per atom) and Si (space group Fd-3m)."]}}, {"method": "r²SCAN+D4", "program": "our DFT code", "values": {"formation energy": -0.626}, "vCPU_hours": 0.54, "longest_run": "Our DFT code, r²SCAN+D4 single point (16 atoms, 54 k-points, spin-polarised): 33 s on 4 vCPUs (AMD EPYC)", "notes_on_the_results": {"notes": ["Its formation energy is from fcc Pd (space group Fm-3m, ferromagnetic in r²SCAN+D4, unlike the real metal; the moments lower it by about 10 meV per atom) and Si (space group Fd-3m)."]}}, {"method": "r²SCAN+rVV10", "program": "our DFT code", "values": {"formation energy": -0.611, "cohesive energy": 5.15}, "vCPU_hours": 0.47, "longest_run": "Our DFT code, r²SCAN+rVV10 single point (16 atoms, 54 k-points, spin-polarised): 32 s on 4 vCPUs (AMD EPYC)", "notes_on_the_results": {"notes": ["Its formation energy is from fcc Pd (space group Fm-3m, ferromagnetic in r²SCAN+rVV10, unlike the real metal; the moments lower it by about 10 meV per atom) and Si (space group Fd-3m)."]}}, {"method": "r²SCAN-L", "program": "VASP 6.6.1", "notes": ["In our tests this functional took one or more elements, which it isn't run on, to energies that seem too low by over 0.1 eV per atom. A compound could do the same."], "values": {"formation energy": -0.531}, "notes_on_the_results": {"notes": ["Its formation energy is from fcc Pd (space group Fm-3m, ferromagnetic in r²SCAN-L, unlike the real metal) and Si (space group Fd-3m)."]}}, {"method": "SCAN", "program": "VASP 6.6.1", "notes": ["Its formation energy is from fcc Pd (space group Fm-3m, ferromagnetic in SCAN, unlike the real metal) and Si (space group Fd-3m)."], "values": {"formation energy": -0.667}}], "hybrid functionals": [{"method": "B3LYP", "program": "our DFT code", "values": {"formation energy": -0.623}, "vCPU_hours": 10, "longest_run": "Our DFT code, B3LYP relaxation (16 atoms, 64 k-points, 6 steps): 9.5 min on 16 vCPUs (AMD EPYC)", "notes_on_the_results": {"notes": ["Its formation energy is from fcc Pd (space group Fm-3m, ferromagnetic in the lowest state that our search found in B3LYP, unlike the real metal) and Si (space group Fd-3m)."]}}, {"method": "HSE06", "program": "our DFT code", "notes": ["Its formation energy is from fcc Pd (space group Fm-3m, ferromagnetic in the lowest state that our search found in HSE06, unlike the real metal; the moments lower it by about 50 meV per atom) and Si (space group Fd-3m)."], "values": {"formation energy": -0.743}, "vCPU_hours": 8.1, "longest_run": "Our DFT code, HSE06 single point (16 atoms, 64 k-points, spin-polarised): 7.5 min on 32 vCPUs (AMD EPYC)"}, {"method": "HSE06", "program": "VASP 6.6.1", "notes": ["Its formation energy is from fcc Pd (space group Fm-3m, ferromagnetic in the lowest state that our search found in HSE06, unlike the real metal; the moments lower it by about 50 meV per atom) and Si (space group Fd-3m)."], "values": {"formation energy": -0.745}}, {"method": "HSE06+D3", "program": "our DFT code", "values": {"formation energy": -0.79}, "vCPU_hours": 5.9, "longest_run": "Our DFT code, HSE06+D3 relaxation (16 atoms, 64 k-points, 6 steps): 7.6 min on 16 vCPUs (AMD EPYC)", "notes_on_the_results": {"notes": ["Its formation energy is from fcc Pd (space group Fm-3m, ferromagnetic in the lowest state that our search found in HSE06+D3, unlike the real metal; the moments lower it by about 50 meV per atom) and Si (space group Fd-3m)."]}}, {"method": "HSEsol", "program": "our DFT code", "values": {"formation energy": -0.773}, "vCPU_hours": 7.6, "longest_run": "Our DFT code, HSEsol relaxation (16 atoms, 64 k-points, 6 steps): 13 min on 16 vCPUs (AMD EPYC)", "notes_on_the_results": {"notes": ["Its formation energy is from fcc Pd (space group Fm-3m, ferromagnetic in the lowest state that our search found in HSEsol, unlike the real metal) and Si (space group Fd-3m)."]}}, {"method": "PBE0", "program": "our DFT code", "values": {"formation energy": -0.766}, "vCPU_hours": 9.8, "longest_run": "Our DFT code, PBE0 relaxation (16 atoms, 64 k-points, 6 steps): 15 min on 16 vCPUs (Intel Xeon)", "notes_on_the_results": {"notes": ["Its formation energy is from fcc Pd (space group Fm-3m, ferromagnetic in the lowest state that our search found in PBE0, unlike the real metal) and Si (space group Fd-3m)."]}}, {"method": "r²SCAN0", "program": "our DFT code", "values": {"formation energy": -0.779}, "vCPU_hours": 9.6, "longest_run": "Our DFT code, r²SCAN0 relaxation (16 atoms, 64 k-points, 6 steps): 15 min on 16 vCPUs (Intel Xeon)", "notes_on_the_results": {"notes": ["Its formation energy is from fcc Pd (space group Fm-3m, ferromagnetic in the lowest state that our search found in r²SCAN0, unlike the real metal) and Si (space group Fd-3m)."]}}, {"method": "r²SCANh", "program": "our DFT code", "values": {"formation energy": -0.679}, "vCPU_hours": 9.2, "longest_run": "Our DFT code, r²SCANh relaxation (16 atoms, 64 k-points, 6 steps): 15 min on 16 vCPUs (AMD EPYC)", "notes_on_the_results": {"notes": ["Its formation energy is from fcc Pd (space group Fm-3m, ferromagnetic in the lowest state that our search found in r²SCANh, unlike the real metal) and Si (space group Fd-3m)."]}}], "the RPA": [{"method": "RPA", "program": "VASP 6.6.1", "structure_from": "r²SCAN", "uncertainty_of_the_calculation": {"formation energy": 0.03, "cohesive energy": 0.09}, "notes": ["The RPA's orbitals, r²SCAN's and not PBEsol's, were chosen here partly because they matched measured energies and volumes slightly better, in tests that may have included this crystal."], "values": {"formation energy": -0.58, "cohesive energy": 4.37}}]}, "without_a_value": [{"methods": ["AFQMC on cohesion, on r²SCAN in our DFT code"], "why": "Our set-up doesn't run it: This set-up of AFQMC has no energy for a free atom of Pd."}, {"methods": ["diffusion Monte Carlo on cohesion, on r²SCAN in our DFT code"], "why": "Our set-up doesn't run it: As it's set up here, diffusion Monte Carlo takes only an insulator without moments, and this crystal isn't one."}]}